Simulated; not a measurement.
{"formula": "Rb3TaCl2F6", "space_group": "C2/m", "property": "band gap", "method": {"name": "HSE06, without phonons or spin–orbit coupling, but for the values that name the coupling", "program": "dft", "known_error": "We have no test on such crystals, and in our tests on other compounds of early transition metals HSE06 was usually wider than the measured gap, mostly an edge of absorption, by 0.4 to 1.0 eV."}, "notes": ["The change that spin–orbit coupling makes to the gap is from HSE06 made self-consistent with it."], "values": {"band_gap_eV": 4.96, "gap_type": "direct", "valence_top_at": "Γ", "conduction_bottom_at": "Γ", "least_direct_gap_eV": 4.96, "band_gap_with_spin_orbit_eV": 4.85, "least_direct_gap_with_spin_orbit_eV": 4.85}, "structure": {"cell": {"a": 16.076, "b": 7.941, "c": 4.848, "beta": 83.73}, "sites": [["Rb", "2a", 0, 0, 0], ["Rb", "4f", 0.25, 0.25, 0.5], ["Ta", "2d", 0, 0.5, 0.5], ["Cl", "4i", 0.1951, 0, 1.0154], ["F", "4i", 0.3918, 0, 0.3692], ["F", "8j", 0.038, 0.3267, 0.245]], "relaxed_in": "r²SCAN", "starting_structure": "a calculated one from the Alexandria database"}, "ground_state": {"method": "r²SCAN", "program": "dft", "energy_above_hull_meV_per_atom": 57, "band_gap_eV": 3.97, "band_gap_with_spin_orbit_eV": 3.84, "magnetic_order": "none"}, "run_times": {"this_property": ["HSE06 single point with band energies (12 atoms, 30 k-points, bands at 4 k-points): 8 s on 16 vCPUs (AMD EPYC).", "HSE06 single point (12 atoms, 12 k-points): 5 s on 16 vCPUs (AMD EPYC).", "HSE06+SOC single point (12 atoms, 12 k-points): 22 s on 16 vCPUs (AMD EPYC).", "Together these used 9.3 vCPU-minutes."]}}